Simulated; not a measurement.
{"formula": "Fe3TiV2(PO4)6", "space_group": "P1", "property": "refractive index and optical absorption", "method": {"name": "r²SCAN+U by independent particles, moved to HSE06's gap, without excitons, local fields, phonons or spin–orbit coupling", "program": "dft", "known_error": "Our tests don't cover a spectrum that fails its checks."}, "notes": ["HSE06 can hold up moments and open a false gap in a compound that is really a metal, as many with one d electron or a mixed valence are.", "Coordinates of k are in the reciprocal axes of the conventional cell.", "The remaining notes are on the crystal's structure and ground state.", "In our tests on oxides, the gap in r²SCAN with a U missed measured ones by 0.5 eV on average, and was about as often too wide as too narrow.", "r²SCAN+U can choose the wrong magnetic order, or give one to a crystal that really has none.", "With a U, an order of the d orbitals can distort a crystal far more than it really does."], "caution": "Some of these results are doubtful; see the notes after them.", "structure": {"cell": {"a": 8.386, "b": 8.403, "c": 8.433, "alpha": 61.19, "beta": 61.25, "gamma": 61.38}, "sites": [["Fe", "1a", 0, 0, 0], ["Fe", "1a", 0.2122, 0.2094, 0.2077], ["Fe", "1a", 0.7102, 0.7076, 0.7043], ["Ti", "1a", 0.4983, 0.4981, 0.4956], ["V", "1a", 0.3543, 0.353, 0.351], ["V", "1a", 0.8549, 0.853, 0.851], ["P", "1a", 0.105, 0.8094, 0.3991], ["P", "1a", 0.3078, 0.6058, 0.8964], ["P", "1a", 0.4027, 0.1037, 0.8083], ["P", "1a", 0.6077, 0.8997, 0.3046], ["P", "1a", 0.8122, 0.4021, 0.102], ["P", "1a", 0.8996, 0.3055, 0.604], ["O", "1a", 0.0404, 0.8448, 0.2419], ["O", "1a", 0.0979, 0.2879, 0.4496], ["O", "1a", 0.1071, 0.7623, 0.9014], ["O", "1a", 0.1785, 0.9629, 0.3555], ["O", "1a", 0.2459, 0.0363, 0.8452], ["O", "1a", 0.2621, 0.6076, 0.421], ["O", "1a", 0.2912, 0.4504, 0.0939], ["O", "1a", 0.3588, 0.177, 0.9609], ["O", "1a", 0.3611, 0.533, 0.7357], ["O", "1a", 0.4239, 0.2601, 0.6063], ["O", "1a", 0.4516, 0.0969, 0.2871], ["O", "1a", 0.4607, 0.6811, 0.8525], ["O", "1a", 0.5349, 0.7379, 0.3576], ["O", "1a", 0.604, 0.9451, 0.796], ["O", "1a", 0.6094, 0.4243, 0.2572], ["O", "1a", 0.6799, 0.8574, 0.4584], ["O", "1a", 0.7391, 0.3579, 0.5307], ["O", "1a", 0.7662, 0.904, 0.1069], ["O", "1a", 0.8022, 0.6021, 0.9412], ["O", "1a", 0.8493, 0.2453, 0.0357], ["O", "1a", 0.8554, 0.4586, 0.6782], ["O", "1a", 0.9026, 0.1061, 0.7626], ["O", "1a", 0.945, 0.7976, 0.5975], ["O", "1a", 0.9649, 0.3593, 0.1756]], "relaxed_in": "r²SCAN+U (U = 2.5 eV on Fe, 1.4 eV on Ti and 1 eV on V)", "starting_structure": "a calculated one from the Materials Project"}, "values": {"refractive_index_at_589_nm": null, "onset_of_direct_absorption_at_1_per_μm_eV": null}, "ground_state": {"method": "r²SCAN+U", "program": "dft", "energy_above_hull_meV_per_atom": 45, "magnetic_order": "ferrimagnetic", "kind_of_order_is_decided_in_this_method": false}, "notes_on_the_results": {"notes": ["The unshifted direct gap is under 0.15 eV. The dipoles grow as one over that gap, and a shift doesn't shrink them, so the absorption near the edge can be far too high. So none of the figures in these notes is given as a value.", "Optical spectrum by independent particles, in the DFT code with r²SCAN+U, without excitons, local fields, phonons or spin–orbit coupling. Every transition is moved up by 1.05 eV, which makes the least direct gap 1.18 eV, as in HSE06. That is also its band gap.", "The transition across r²SCAN+U's least direct gap, at the zone-boundary point k = (0.5, 0.5, 0), is forbidden or nearly so: its Kane energy 2|p|²/m is under 0.01 eV. No transition at that point up to 3.0 eV higher has a mean Kane energy of 1 eV. But absorption is strong just above that gap, from transitions at other k-points, so this one doesn't describe the edge, which is given no Kane energy.", "Averaged over polarisations, absorption reaches 1 per μm (10⁴ cm⁻¹) at 1.18 eV, which is at the band gap of 1.18 eV, and 10 per μm at 1.18 eV. At 589 nm (2.10 eV) it is 0.12 per μm.", "Up to 8 eV, the mean ε₂, smoothed by 0.1 eV, has peaks of 0.88 at 2.6 eV, 2.4 at 5.5 eV and 1.6 at 7.1 eV.", "With the ions held, the mean permittivity is 4.08 in the static limit, for a long-wave index of 2.02 and a birefringence of 0.289. At 589 nm the mean refractive index is 1.82 (1.67 at 58° from c, 1.76 nearly perpendicular to the bc plane and 2.00 at 29° from b), with a birefringence of 0.332. That photon's energy lies above the direct gap, so the index there is the real part of a complex one, and can change fast with the wavelength. The mean index rises by 0.2038 from 656 to 486 nm, for an Abbe number of 4.0, which doesn't count, since the crystal absorbs at or near those wavelengths.", "Sunlight (AM1.5G) offers 40.9 mA/cm² above the band gap of 1.18 eV, of which a film 500 nm thick on a mirror, with no reflection at its front, absorbs 21.3. With only the radiative loss of a perfect absorber with that gap, the film's efficiency would be 17.1%.", "The shift exceeds the gap that it corrects, so the strength of the absorption near the edge is uncertain. In a magnet one shift for all transitions is crude, and those within an ion's own shell, which colour many such crystals, are missing.", "The remaining notes are on the crystal's structure and ground state.", "The crystal's structure is within 0.1 Å of space group R3.", "The crystal's relaxation began in space group R3 with 36 atoms in the primitive cell, and didn't keep that symmetry.", "The magnetic order is undecided, since the lowest states are too close to rank with confidence."]}, "run_times": {"this_property": ["HSE06 single point with band energies (36 atoms, 3×3×3 k-mesh, bands at 7 k-points, spin-polarised): 3.0 min on 32 vCPUs (Intel Xeon).", "r²SCAN+U single point with independent-particle optics (36 atoms, 6×6×6 k-mesh, 258 bands, k·p interpolation between the k-points, spin-polarised): 11 min on 16 vCPUs (AMD EPYC).", "r²SCAN+U single point with independent-particle optics (36 atoms, 6×6×6 k-mesh, 1 k-point for the optics, 71 empty bands, spin-polarised): 27 min on 16 vCPUs (AMD EPYC).", "Together these used 12 vCPU-hours."]}}